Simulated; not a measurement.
{"property": "core-level binding energies and their shifts (XPS)", "surface": "hydroxylated monoclinic HfO₂(-111), with 2.3 terminal OH and 2.3 bridging OH per nm²", "species": "ClF3 (chlorine trifluoride), after a reaction on the surface. It is split into ClF2 (bonded to the surface's Hf) and F (bonded to the surface's Hf). Within the adsorbate 1 Cl–F bond opened. Within the slab 1 O–O and 1 Hf–O bonds formed.", "structure_from": "r²SCAN+rVV10 in our DFT code relaxed it, after a search with a learned potential. That search was for the whole adsorbate and met this product on the way, so other products may lie lower, and the barrier to it wasn't calculated. In that functional it lies at -3.25 eV from the clean slab and the free adsorbate.", "series": ["Core levels of the products of the adsorption of fluorinating gases on hydroxylated monoclinic HfO₂(-111), with 2.3 terminal OH and 2.3 bridging OH per nm², changing the gas", "Core levels of the products of the adsorption of the compounds MF3 on hydroxylated monoclinic HfO₂(-111), with 2.3 terminal OH and 2.3 bridging OH per nm², changing the central atom M", "Core levels of the products of the adsorption of ClF3 on hydroxylated crystalline oxides, changing the oxide", "Core levels of the products of the adsorption of ClF3 on hydroxylated HfO₂, changing its form and face", "Core levels of the products of the adsorption of ClF3 on the metals, nitrides and oxides that meet in selective deposition, changing the surface", "Core levels of the products of the adsorption of ClF3 on monoclinic HfO₂(-111), changing how the surface is ended"], "slab": "The slab was cut from the bulk crystal, with 3 trilayers, of which the lowest is held. Water was split on it, at places that were sought with the learned potential PET-MAD and ranked in r²SCAN+rVV10. Its back has the same ending, which is held too. Here its cell has 12 H, 78 O, 36 Hf, Cl and 3 F in all, on 1.31 nm², which makes 0.76 of the added species per nm². A terminal OH can lean over to bridge two Hf at almost no change of energy, so an adsorbate can move it. On the like face of ZrO₂ every OH is bridging.", "definition": "A binding energy is the energy that takes one electron out of that atom's core shell, with the other electrons relaxed and the nuclei held, as in the main line of an X-ray photoelectron spectrum (XPS). It counts from the clean face's vacuum level, with the substrate's own lines held where they are on the clean face, as spectra are aligned in practice. A measured spectrum counts from the sample's Fermi level, and so lies several eV lower, so it's the distances between the lines here, the substrate's included, that compare with one. A shift is this line less the other, so that a positive one is a higher binding energy. Its initial-state part is the change in the depth of the shell's Kohn–Sham level without a hole, and its final-state part is the rest, which is negative where the hole is better screened. Satellites, multiplets and vibrations are left out.", "method": "Plane-wave PAW DFT in VASP 6.6.1, in r²SCAN, HSE06 and PBEsol, all on that one structure, with a cutoff of 450 eV, real-space projectors, Gaussian smearing of 0.05 eV, the Γ point, and the Coulomb kernel cut off across the vacuum. The PAW files are H, O, Hf_sv_GW, Cl_GW and F. Each energy is the difference of two self-consistent total energies, with and without the hole (ΔSCF). The hole is spherical and has no spin, and the rest of the core is frozen. The runs have no spin. The electron leaves the slab. Our own classical correction turns the thin slab, with a hole in every cell, into a thick solid with one hole. It treats the hole as a charge in a layered dielectric (after Komsa and Pasquarello, Phys. Rev. Lett. 110, 095505, 2013), whose permittivity is the slab's own answer to a field in r²SCAN. With a hole the bands' fillings are held, with few or no empty bands, so VASP's warnings of too few bands and of their order are expected. The energy is minimised until a step gains under 3 meV, or for at most 16 steps (twice, if those still gain over 30), in PBEsol from the ground state's orbitals, and then in each other functional from the last one's. That aims at the state which grows out of the ground state, though where the hole pulls an empty level down, electrons can drift into it. Charges are Bader's, from critic2, and count the hole's own. They're only a rough guide to a shift, since a hole makes its atom's basin swell, and the border between two atoms of one element moves easily. So a species' gain of Bader electrons overstates what the hole draws from the slab, most of all where its atom is bonded to the surface. A bond here is a distance within about 0.4 Å of the sum of two covalent radii.", "scale": "The calculation gives only differences, so each functional is made to match one measured line of each element, which no shift depends on: F 1s at 694.31 eV in HF gas (as given by Beach, 1985); Cl 2p3/2 at 207.39 eV in HCl gas (as given by Beach, 1985); Hf 4f7/2 at 14.2 eV from the Fermi level in hafnium (as given by the X-Ray Data Booklet), with HSE06 made to match r²SCAN on HfCl4 gas instead; O 1s at 539.9 eV in H2O gas (as given by Ozaki et al., 2016). ", "known_errors": "Our lab check was on OH, water and small molecules on oxides, half of them on TiO₂. r²SCAN missed 14 measured shifts between two lines of one element in one sample by 0.30 eV on average, or 11% of their mean size (HSE06 by 0.31 eV and PBEsol by 0.29 eV), and by 1.1 at most, and had the right sign in 14 of the 14 of 0.2 eV or more. It missed 4 distances between lines of unlike elements by 0.34 eV on average, or 0.16% (HSE06 by 0.26 eV and PBEsol by 0.53 eV), and by 0.5 at most. That met our own marks. It had no case like this one, with such a species on this sort of substrate, so these values' errors may be larger. A transition metal's own line in a compound is less sure: r²SCAN missed 6 measured shifts of Ti, Cr, Fe and Co between gases by 0.45 eV on average, or 18% (HSE06 by 0.30 eV). The scale of Hf is set in a metallic crystal, and carries over to other materials less well. On such scales r²SCAN's binding energies of gases were off from measurements by -0.1 to +0.1 eV for Sn, -1.2 to -0.3 eV for Ti, -1.1 to -0.3 eV for Cr, +0.3 to +0.4 eV for Fe and +0.2 to +0.9 eV for Co (at most 0.3%), and no other element was tested. A distance between such a line and another element's has that error too, and shifts between like compounds should be surer. On the molecules by which we chose the PAW files, r²SCAN's shifts differed on average from those of all-electron PySCF, whose whole core relaxes, by 0.03 eV for F (3%; 8 molecules; 0.01 eV in the final-state part alone), 0.09 eV for Cl (3%; 7 molecules; 0.03 eV in the final-state part alone), 0.04 eV for Hf (2%; 3 molecules; 0.25 eV in the final-state part alone) and 0.03 eV for O (2%; 8 molecules; 0.05 eV in the final-state part alone). In tests on a few insulators and semiconductors, a line moved by 0.03 eV on average and 0.16 at most with the holes twice as far apart, at the same coverage (21 holes, in PBEsol); by 0.03 eV on average and 0.10 at most with a thicker slab (9 holes, in PBEsol); by 0.01 eV on average and 0.08 at most with a finer k-mesh (15 holes, in PBEsol); by 0.03 eV on average and 0.13 at most with a cutoff of 600 eV and exact projectors (9 holes, in r²SCAN). Between our thin slabs of one compound, the distance of the substrate's own lines from each other varies by up to about 0.4 eV (0.7 in SrTiO₃). No shift of a surface species from a free molecule was checked against measurements, and such a one also has the error of the face's vacuum level. The lines are for this coverage, and include the field of the species in the other cells. In three PBEsol tests outside metals, a quarter of the coverage moved a line by 0.14 to 0.37 eV, or 14 to 27% of the species' change to the vacuum level. A line also depends on its structure: bonds 0.02 Å shorter moved one molecule's Hf 4f by 0.22 eV.", "not_calculated": "The lines of 1 further sort of atom in or beside the species.", "substrate": {"about": "Its own lines are of a hole on one atom near the clean slab's middle, which is only 5 Å under its outermost atoms, moved by their initial-state shifts to the mean of that element's atoms there.", "binding_energy_eV": {"Hf 4f7/2": {"r²SCAN": 21.33, "HSE06": 21.31, "PBEsol": 20.97}, "O 1s": {"r²SCAN": 535.2, "HSE06": 535.2, "PBEsol": 535.35}}, "standard_deviation_of_those_atoms'_levels_in_r²SCAN_eV": {"Hf": 0.05, "O": 0.21}, "electronic_permittivity_in_the_slab's_middle_in_r²SCAN": 4.5, "change_of_the_vacuum_level_from_the_clean_face's_in_r²SCAN_eV": 0.56}, "lines": [{"line": "F 1s", "atom": "F1", "which_is": "F, bonded to 2 Hf of the surface", "atoms_like_it_with_itself": 1, "bond_lengths_ang": {"surface Hf": [2.09, 2.27]}, "height_over_the_clean_face's_outermost_heavy_atom_ang": -0.4, "binding_energy_eV": {"r²SCAN": 689.88, "HSE06": 689.82, "PBEsol": 689.84}, "shifts": [{"from": "free ClF3's F bonded to Cl (the mean of 3 such atoms, at 693.16 eV in r²SCAN, which lie from 692.35 to 694.77)", "eV": {"r²SCAN": -3.29, "HSE06": -3.29, "PBEsol": -3.33}, "initial-state_part_in_r²SCAN_eV": -2.04, "final-state_part_in_r²SCAN_eV": -1.25}], "in_r²SCAN": {"bader_charge_without_and_with_the_hole_e": [-0.76, -0.02], "species'_gain_of_bader_electrons_with_the_hole": 0.23, "correction_for_the_hole's_images_already_included_eV": 2.39}}, {"line": "Cl 2p3/2", "atom": "Cl2", "which_is": "Cl in ClF (which has no bond to the surface), bonded to F", "atoms_like_it_with_itself": 1, "bond_lengths_ang": {"F": [1.7]}, "height_over_the_clean_face's_outermost_heavy_atom_ang": 1.3, "doubt": "Its energy was slow to settle, probably as electrons drifted into a level that the hole pulls down. So every functional's value may include some or all of that transfer, and a measured line may be split, or lie higher. ", "binding_energy_eV": {"r²SCAN": 205.66, "HSE06": 206.14, "PBEsol": 205.55}, "shifts": [{"from": "free ClF3's Cl bonded to 3 F", "eV": {"r²SCAN": -7.12, "HSE06": -6.98, "PBEsol": -7.03}, "initial-state_part_in_r²SCAN_eV": -4.95, "final-state_part_in_r²SCAN_eV": -2.17}], "in_r²SCAN": {"bader_charge_without_and_with_the_hole_e": [0.37, 0.68], "species'_gain_of_bader_electrons_with_the_hole": 0.39, "correction_for_the_hole's_images_already_included_eV": 2.51}}, {"line": "F 1s", "atom": "F3", "which_is": "F, bonded to Hf of the surface", "atoms_like_it_with_itself": 1, "bond_lengths_ang": {"surface Hf": [2.02]}, "height_over_the_clean_face's_outermost_heavy_atom_ang": 0.3, "binding_energy_eV": {"r²SCAN": 688.9, "HSE06": 688.77, "PBEsol": 689.01}, "shifts": [{"from": "free ClF3's F bonded to Cl (the mean of 3 such atoms, at 693.16 eV in r²SCAN, which lie from 692.35 to 694.77)", "eV": {"r²SCAN": -4.26, "HSE06": -4.34, "PBEsol": -4.16}, "initial-state_part_in_r²SCAN_eV": -2.72, "final-state_part_in_r²SCAN_eV": -1.54}], "in_r²SCAN": {"bader_charge_without_and_with_the_hole_e": [-0.68, 0.01], "species'_gain_of_bader_electrons_with_the_hole": 0.2, "correction_for_the_hole's_images_already_included_eV": 2.54}}, {"line": "F 1s", "atom": "F4", "which_is": "F in ClF (which has no bond to the surface), bonded to Cl", "atoms_like_it_with_itself": 1, "bond_lengths_ang": {"Cl": [1.7]}, "hydrogen_bonds": ["accepted from O, 2.10 Å from the H"], "height_over_the_clean_face's_outermost_heavy_atom_ang": 2.0, "doubt": "Its energy was slow to settle, probably as electrons drifted into a level that the hole pulls down. So every functional's value may include some or all of that transfer, and a measured line may be split, or lie higher. ", "binding_energy_eV": {"r²SCAN": 690.32, "HSE06": 690.39, "PBEsol": 690.31}, "shifts": [{"from": "free ClF3's F bonded to Cl (the mean of 3 such atoms, at 693.16 eV in r²SCAN, which lie from 692.35 to 694.77)", "eV": {"r²SCAN": -2.84, "HSE06": -2.72, "PBEsol": -2.86}, "initial-state_part_in_r²SCAN_eV": -1.21, "final-state_part_in_r²SCAN_eV": -1.63}], "in_r²SCAN": {"bader_charge_without_and_with_the_hole_e": [-0.47, 0.09], "species'_gain_of_bader_electrons_with_the_hole": 0.28, "correction_for_the_hole's_images_already_included_eV": 2.68}}, {"line": "Hf 4f7/2", "atom": "Hf5", "which_is": "surface Hf bonded to 7 O, and to F of the species", "atoms_like_it_with_itself": 1, "bond_lengths_ang": {"O": "2.00 to 2.61", "species F": [2.27]}, "height_over_the_clean_face's_outermost_heavy_atom_ang": -1.9, "binding_energy_eV": {"r²SCAN": 21.94, "HSE06": 21.97, "PBEsol": 21.53}, "shifts": [{"from": "the substrate's own line", "eV": {"r²SCAN": 0.61, "HSE06": 0.67, "PBEsol": 0.56}, "initial-state_part_in_r²SCAN_eV": 0.56, "final-state_part_in_r²SCAN_eV": 0.05}], "in_r²SCAN": {"bader_charge_without_and_with_the_hole_e": [2.67, 2.8], "correction_for_the_hole's_images_already_included_eV": 2.26}}, {"line": "O 1s", "atom": "O6", "which_is": "surface O bonded to O and 3 Hf", "atoms_like_it_with_itself": 2, "bond_lengths_ang": {"O": [1.48], "Hf": [2.18, 2.21, 2.61]}, "height_over_the_clean_face's_outermost_heavy_atom_ang": -2.2, "doubt": "Its energy was slow to settle, probably as electrons drifted into a level that the hole pulls down. So every functional's value may include some or all of that transfer, and a measured line may be split, or lie higher. ", "binding_energy_eV": {"r²SCAN": 537.53, "HSE06": 537.73, "PBEsol": 537.55}, "shifts": [{"from": "the substrate's own line", "eV": {"r²SCAN": 2.32, "HSE06": 2.53, "PBEsol": 2.2}, "initial-state_part_in_r²SCAN_eV": 2.19, "final-state_part_in_r²SCAN_eV": 0.13}], "in_r²SCAN": {"bader_charge_without_and_with_the_hole_e": [-0.68, -0.42], "range_of_the_like_atoms'_initial-state_shifts_from_this_one_eV": [0.0, 0.29], "correction_for_the_hole's_images_already_included_eV": 2.22}}, {"line": "Hf 4f7/2", "atom": "Hf7", "which_is": "surface Hf bonded to 6 O, and to F of the species", "atoms_like_it_with_itself": 2, "bond_lengths_ang": {"O": [2.1, 2.13, 2.13, 2.17, 2.21, 2.34], "species F": [2.02]}, "height_over_the_clean_face's_outermost_heavy_atom_ang": -1.7, "binding_energy_eV": {"r²SCAN": 21.5, "HSE06": 21.49, "PBEsol": 21.15}, "shifts": [{"from": "the substrate's own line", "eV": {"r²SCAN": 0.18, "HSE06": 0.18, "PBEsol": 0.17}, "initial-state_part_in_r²SCAN_eV": 0.04, "final-state_part_in_r²SCAN_eV": 0.14}], "in_r²SCAN": {"bader_charge_without_and_with_the_hole_e": [2.7, 2.86], "range_of_the_like_atoms'_initial-state_shifts_from_this_one_eV": [0.0, 0.23], "correction_for_the_hole's_images_already_included_eV": 2.29}}, {"line": "Hf 4f7/2", "atom": "Hf8", "which_is": "surface Hf bonded to 7 O", "atoms_like_it_with_itself": 1, "bond_lengths_ang": {"O": "2.01 to 2.30"}, "height_over_the_clean_face's_outermost_heavy_atom_ang": -1.9, "binding_energy_eV": {"r²SCAN": 21.48, "HSE06": 21.47, "PBEsol": 21.12}, "shifts": [{"from": "the substrate's own line", "eV": {"r²SCAN": 0.15, "HSE06": 0.16, "PBEsol": 0.15}, "initial-state_part_in_r²SCAN_eV": 0.05, "final-state_part_in_r²SCAN_eV": 0.1}], "in_r²SCAN": {"bader_charge_without_and_with_the_hole_e": [2.64, 2.79], "correction_for_the_hole's_images_already_included_eV": 2.24}}], "agreement_of_the_functionals": {"shifts_whose_sign_they_agree_on": 8, "shifts_whose_sign_they_disagree_on": 0, "their_mean_span": "0.12 eV, or 5% of the shifts' mean size"}, "clean_face's_top_atoms'_binding_energies_in_r²SCAN_eV": ["O bonded to H and Hf, 0.0 Å deep: 535.96", "Hf bonded to 7 O, 1.9 Å deep: 21.28", "Hf bonded to 7 O, 2.2 Å deep: 21.59", "O bonded to H and 2 Hf, 0.6 Å deep: 536.22", "O bonded to 3 Hf, 1.3 Å deep: 534.75", "O bonded to 3 Hf, 1.2 Å deep: 535.15", "Hf bonded to 6 O, 1.9 Å deep: 21.52", "O bonded to 4 Hf, 2.8 Å deep: 535.51", "O bonded to 3 Hf, 2.0 Å deep: 534.75", "O bonded to 3 Hf, 1.7 Å deep: 535.11", "O bonded to 3 Hf, 3.2 Å deep: 535.19"], "structure": {"about": "In Å, with z along the outward normal. The atoms with lines are numbered, and the rest of the species and the slab's nearest atoms follow.", "cell_ang": [[11.87, 0.0, 0.0], [-4.945, 11.033, 0.0], [0.0, 0.0, 23.0]], "atoms": ["F1 0.00 0.00 0.00", "Cl2 -2.39 -0.86 1.65", "F3 -4.07 0.12 0.70", "F4 -1.04 -1.59 2.38", "Hf5 -1.22 -1.12 -1.55", "O6 1.35 -1.45 -1.82", "Hf7 -4.35 0.15 -1.30", "Hf8 1.24 -3.63 -1.50", "O 2.43 -0.85 -2.64", "O -3.13 -1.69 -1.33", "O 1.28 -3.81 -3.49", "O 2.35 -5.39 -1.59", "Hf 1.64 0.60 -1.14", "O -2.34 0.70 -1.49", "H 0.09 -2.07 0.68", "O -0.01 -5.21 -0.81", "O -4.36 -0.20 -3.41", "O -4.84 2.20 -0.99", "O 3.28 -3.04 -1.21", "O -5.61 -1.54 -0.78", "O -0.85 -3.12 -2.32", "O -0.13 -2.47 -0.17", "O -1.60 -1.10 -3.75", "O 0.00 0.56 -2.46", "O -6.49 0.53 -2.18", "O 0.67 2.44 -0.75", "O 3.35 -0.33 -0.26", "O 0.74 -1.41 -4.72", "H -6.45 1.87 0.95", "H -2.25 -3.58 0.28", "Hf -7.38 -1.45 -1.74", "Hf -1.14 2.32 -1.85"]}, "run_times": ["the ground state of a slab in VASP, in PBEsol and then r²SCAN and then HSE06, with its answer to a field (130 atoms): 2,953 s on 16 vCPUs (AMD EPYC).", "a core hole of a slab in VASP, in PBEsol and then r²SCAN and then HSE06, 8 runs (130 atoms): 1,876 to 3,295 s each on 16 vCPUs (AMD EPYC, Intel Xeon)."]}